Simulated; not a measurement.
{"formula": "RbAsO2", "space_group": "Pbcm", "property": "lattice thermal conductivity", "of": {"temperature_K": 300}, "method": {"name": "the phonons' Boltzmann equation with three-phonon, four-phonon and isotope scattering, and wave-like tunnelling between branches, on forces from r²SCAN", "program": "The DFT code, phono3py 4.13 and FourPhonon 1.3, with our own scripts for the force constants", "known_error": "In our test of r²SCAN near 300 K on 44 crystals that are bonded in three dimensions, it lay typically 13% above single crystals' measured values and 50% above polycrystals', and one in ten was off by a factor of 2."}, "notes": ["The conductivity is a mean over directions, for the perfect lattice as it is at 0 K, whether or not that survives to this temperature.", "The force constants were fitted to the forces in 86 randomly displaced supercells, with Born charges found by perturbation theory with r²SCAN.", "The strongest bonds set the cubic forces' share, which says little of a loosely held atom.", "The carriers' medians are weighted by the heat that each mode carries, and that of the free path needn't be the product of the other two. These medians follow whichever modes still carry the heat, so more scattering can raise them.", "The carriers' speed along a direction is only its part that way, and the figures that name no direction are of the mean.", "Branches are counted from the lowest at each wavevector.", "The phonons' mesh has 441 wavevectors, and a listed mode's share of the heat is that of all its equivalent wavevectors together. The modes nearest Γ also stand for the longer waves that the mesh misses, so their shares, and those of the lowest frequencies, depend on the mesh. The four-phonon rates are sampled at random, so the lifetime and share of a mode that is scattered mostly that way can be far off.", "Tunnelling between branches is in the conductivity, and is left out of the shares of the heat and of the medians.", "Wavevectors q are in the reciprocal axes of the conventional cell.", "The remaining notes are on the crystal's structure and ground state.", "The gap in r²SCAN is typically 20 to 30% too narrow, by our tests."], "caution": "Some of these results are doubtful; see the notes after them.", "structure": {"cell": {"a": 7.433, "b": 7.807, "c": 5.486}, "sites": [["Rb", "4d", 0.139, 0.1011, 0.25], ["As", "4d", 0.3494, 0.6357, 0.25], ["O", "4c", 0.7688, 0.25, 0], ["O", "4d", 0.2236, 0.4558, 0.25]], "relaxed_in": "r²SCAN", "starting_structure": "a measured one from the Crystallography Open Database"}, "values": {"conductivity_W_per_m_K": 2.3, "conductivity_by_axis_W_per_m_K": {"a": 0.77, "b": 1.4, "c": 4.8}, "isotopically_pure_conductivity_W_per_m_K": 2.4, "conductivity_in_100_nm_grains_W_per_m_K": 1.9, "conductivity_by_axis_within_one_100_nm_grain_W_per_m_K": {"a": 0.5, "b": 1.1, "c": 4.2}, "frequency_below_which_heat_is_carried_in_100_nm_grains_cm-1": {"50%": 55, "90%": 477}, "percent_of_heat_by_the_lowest_three_branches_in_100_nm_grains": 41, "lattice_thermal_diffusivity_mm2_per_s": 1.4, "isochoric_heat_capacity_MJ_per_m3_K": 1.73, "heat_carriers": {"median_free_path_nm": 9.5, "median_speed_km_per_s": 2.2, "median_lifetime_ps": 4.7, "percent_of_heat_capacity_that_carries_half_the_heat": 2.6}, "heat_carriers_along_the_best_direction": {"median_speed_km_per_s": 2.4, "median_lifetime_ps": 3.6, "percent_of_heat_capacity_that_carries_half_the_heat": 2.9}, "heat_carriers_along_the_worst_direction": {"median_speed_km_per_s": 1.2, "median_lifetime_ps": 11, "percent_of_heat_capacity_that_carries_half_the_heat": 0.16}, "frequency_below_which_heat_is_carried_cm-1": {"50%": 49, "90%": 321}, "percent_of_heat_by_frequency_cm-1": {"0 to 100": 75, "100 to 200": 9, "200 to 300": 5, "300 to 400": 3, "400 to 500": 1, "500 to 600": 5, "over 600": 2}, "percent_of_heat_by_branch": {"1": 16, "2": 21, "3": 13, "4": 7, "5": 4, "6": 6, "7 to 48": 33}, "modes_that_carry_the_most_heat": [{"branch": 2, "at": "q = (1/7, 0, 0)", "equivalent_wavevectors": 2, "frequency_cm-1": 8, "speed_km_per_s": 1.2, "lifetime_ps": 430, "percent_of_heat": 3.1}, {"branch": 2, "at": "q = (1/7, 1/7, 0)", "equivalent_wavevectors": 4, "frequency_cm-1": 17, "speed_km_per_s": 2.3, "lifetime_ps": 46, "percent_of_heat": 2.1}, {"branch": 3, "at": "q = (1/7, 1/7, 1/9)", "equivalent_wavevectors": 8, "frequency_cm-1": 39, "speed_km_per_s": 3.9, "lifetime_ps": 8.2, "percent_of_heat": 2.0}, {"branch": 3, "at": "q = (0, 1/7, 1/9)", "equivalent_wavevectors": 4, "frequency_cm-1": 39, "speed_km_per_s": 4.0, "lifetime_ps": 14, "percent_of_heat": 2.0}, {"branch": 4, "at": "q = (2/7, 1/7, 1/9)", "equivalent_wavevectors": 8, "frequency_cm-1": 41, "speed_km_per_s": 3.8, "lifetime_ps": 10, "percent_of_heat": 2.0}, {"branch": 1, "at": "q = (0, 0, 1/9)", "equivalent_wavevectors": 2, "frequency_cm-1": 8, "speed_km_per_s": 1.3, "lifetime_ps": 200, "percent_of_heat": 1.9}, {"branch": 3, "at": "q = (1/7, 0, 1/9)", "equivalent_wavevectors": 4, "frequency_cm-1": 33, "speed_km_per_s": 4.3, "lifetime_ps": 11, "percent_of_heat": 1.8}, {"branch": 3, "at": "q = (0, 0, 1/9)", "equivalent_wavevectors": 2, "frequency_cm-1": 32, "speed_km_per_s": 4.4, "lifetime_ps": 16, "percent_of_heat": 1.7}], "heat_capacity_weighted_anharmonic_linewidth_percent_of_frequency": 3.8, "cubic_forces_at_classical_thermal_displacements_percent_of_harmonic": 18, "four_phonon_percent_of_heat_carrying_phonons_scattering": 21, "tunnelling_percent_of_conductivity": 9}, "ground_state": {"method": "r²SCAN", "program": "dft", "energy_above_hull_meV_per_atom": 0, "magnetic_order": "none"}, "notes_on_the_results": {"notes": ["The conductivity would be 29% higher without four-phonon scattering, and 2% lower in the relaxation-time approximation.", "Our own correction for the longest sound waves, which phono3py's mesh samples poorly, gives 9% of the conductivity.", "The grains' walls are taken to scatter every phonon. The conductivity in grains includes 0.22 W/(m K) of tunnelling, which was calculated again with the walls' scattering added to the modes' widths. The values by axis within one grain include tunnelling.", "Tunnelling isn't calculated again for the mean values without four-phonon scattering and with one isotope of each element, but is held at 0.22 W/(m K).", "By the fitted force constants, the lowest optical mode at Γ is 33 cm⁻¹, moving the atoms mostly along b, with 42% of its kinetic energy on As, 42% on Rb and 16% on O; and the lowest mode of the waves that double the cell, at q = (1/2, 0, 0), is 11 cm⁻¹, moving the atoms mostly along b, with 42% of its kinetic energy on Rb, 42% on As and 16% on O. Under 40 cm⁻¹ the fit can be off by tens of cm⁻¹, and can hide a weak instability. A mode can be low because its atoms are heavy, so these shares needn't show which atom is held most loosely.", "In its harmonic spectrum, by frozen waves, a mode at Γ or on the zone's boundary is too soft, beside the calculation's noise, to be sure of its frequency or that it's real."]}, "run_times": {"this_property": ["Drawing of randomly displaced supercells: 2 s on 4 vCPUs (AMD EPYC).", "r²SCAN single point, 78 runs: from 9 s (80 atoms, 2 k-points) to 26 s (80 atoms, 2×2×2 k-mesh) on 16 vCPUs (AMD EPYC), summing to 17 min.", "r²SCAN single point, 12 runs: from 16 s to 27 s (both of those: 48 atoms, 4 k-points) on 4 vCPUs (AMD EPYC), summing to 4.0 min.", "r²SCAN DFPT permittivity and Born charges with their ground state (16 atoms, 45 k-points, further k-points of its own for the field's response): 17 s on 16 vCPUs (AMD EPYC).", "phono3py and FourPhonon, phonon Boltzmann transport with three-phonon scattering and randomly sampled four-phonon processes, after a fit of force constants to given forces (16 atoms, 441 three-phonon q-points): 2.8 min on 16 vCPUs (AMD EPYC).", "Together these used 5.6 vCPU-hours."]}}